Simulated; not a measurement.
{"formula": "La3AcH8", "space_group": "Pm-3m", "property": "electric field gradients and quadrupole couplings", "method": {"name": "r²SCAN", "program": "dft", "known_error": "In our tests on 74 crystals, 83 quadrupole couplings of various elements lay typically 10% from the measured ones, and within 25% four times in five, though small ones can be far off."}, "notes": ["The gradients are for atoms at rest. Vzz is the tensor's principal value of largest size. A coupling is the size of eQVzz/h, for the isotope's tabulated quadrupole moment Q (Stone, IAEA, INDC(NDS)-0833, 2021).", "Our tests had no ²H.", "The values leave out spin–orbit coupling."], "caution": "Some of these results are doubtful; see the notes after them.", "structure": {"cell": {"a": 5.728}, "sites": [["La", "3c", 0, 0.5, 0.5], ["Ac", "1a", 0, 0, 0], ["H", "8g", 0.2565, 0.2565, 0.2565]], "relaxed_in": "r²SCAN", "starting_structure": "a calculated one from the Alexandria database"}, "values": {"sites": {"La": {"Vzz_1e21_V_per_m2": -1.68, "asymmetry": 0.0, "Vzz_axis": "along ⟨100⟩", "isotope": "139La", "quadrupole_coupling_size_MHz": 8.38, "highest_NQR_line_MHz": 1.79}, "Ac": {"Vzz_1e21_V_per_m2": 0.0}, "H": {"Vzz_1e21_V_per_m2": -0.02}}}, "ground_state": {"method": "r²SCAN", "program": "dft", "energy_above_hull_meV_per_atom": 3, "magnetic_order": "none"}, "notes_on_the_results": {"notes": ["Among the atoms of La, Vzz lies along 3 different directions.", "At H, a coarser mesh of k-points may change the gradient by up to a quarter, or by 0.04 × 10²¹ V/m² where it is small.", "At H the asymmetry comes out as 0.00, and 2H's coupling and highest NQR line as 0.0016 and 0.0012 MHz. Only Vzz is given as a value, and it shows only that the gradient is near zero, since in a metal so small a one may be mostly the k-mesh's noise."]}, "run_times": {"this_property": ["r²SCAN single point with electric field gradients, 2 runs (12 atoms): 5 s (500 k-points) and 7 s (11×11×11 k-mesh) on 4 vCPUs (AMD EPYC)."]}}